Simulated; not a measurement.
{"formula": "Sr2PtRuO6", "space_group": "C2/m", "property": "magnetic ordering temperature, exchange couplings and magnons", "method": {"name": "r²SCAN linear response, with a classical Monte Carlo", "program": "The DFT code and UppASD 6.0.2"}, "notes": ["These values belong to the calculated collinear order, which may well not be the real one, and another order would have others.", "The spins are turned slightly, with all the electrons free to relax, and the energy is mapped on E = −Σ J e·e over pairs of unit vectors, so a positive J favours parallel spins.", "The Curie–Weiss temperature is much rougher than an ordering temperature, and can have the wrong sign where couplings compete.", "A coupling's neighbours are the number of such pairs that an atom of its first site has, on average.", "An element's sites are numbered as they come in the structure.", "The values leave out spin–orbit coupling.", "The remaining notes are on the crystal's structure and ground state.", "Without a U, r²SCAN can turn an insulating oxide or halide with moments into a metal.", "The magnetic orders were compared without spin–orbit coupling, which is strong on Ru, and can change which is lowest.", "r²SCAN can give a metal moments that are too large, or that the real one lacks, and can choose the wrong order."], "caution": "Some of these results are doubtful; see the notes after them.", "values": {"curie_temperature_K": 88, "mean_field_temperature_K": 191, "curie_weiss_temperature_K": -84, "model_keeps_the_order": true, "magnon_bandwidth_meV": 190, "mean_spins_with_what_they_induce_μB": {"Pt": 0.62, "Ru": 2.62}, "chief_couplings": [{"pair": "Pt–Ru", "distance_Å": 3.65, "neighbours": 4, "spins": "opposed", "J_meV": -10.9}, {"pair": "Pt–Ru", "distance_Å": 7.63, "neighbours": 2, "spins": "opposed", "J_meV": -0.6}, {"pair": "Pt–Ru", "distance_Å": 7.88, "neighbours": 4, "spins": "opposed", "J_meV": -0.7}, {"pair": "Pt–Pt", "distance_Å": 4.94, "neighbours": 2, "spins": "parallel", "J_meV": 2.9}, {"pair": "Pt–Pt", "distance_Å": 7.29, "neighbours": 4, "spins": "parallel", "J_meV": -1.7}, {"pair": "Ru–Ru", "distance_Å": 4.94, "neighbours": 2, "spins": "parallel", "J_meV": 1.9}, {"pair": "Ru–Ru", "distance_Å": 5.37, "neighbours": 2, "spins": "parallel", "J_meV": -2.4}]}, "structure": {"cell": {"a": 10.792, "b": 5.365, "c": 4.941, "beta": 108.81}, "sites": [["Sr", "4i", 0.2308, 0, 0.7129], ["Pt", "2a", 0, 0, 0], ["Ru", "2d", 0, 0.5, 0.5], ["O", "4i", 0.3267, 0, 0.2339], ["O", "8j", 0.0708, 0.2475, 0.2984]], "relaxed_in": "r²SCAN", "starting_structure": "a calculated one from the Alexandria database"}, "ground_state": {"method": "r²SCAN", "program": "dft", "energy_above_hull_meV_per_atom": 57, "magnetic_order": "ferrimagnetic", "kind_of_order_is_decided_in_this_method": false}, "notes_on_the_results": {"notes": ["An oxide or a halide without a gap is often a false metal, whose couplings can be far from the real crystal's.", "In this calculation it is a metal. The moment on O1 (0.29 μB) counts as induced, and not as a spin. Induced moments are by Hirshfeld's partitioning.", "All of one atom's couplings add up to: Pt +49.0, Ru +49.7 meV. In such a sum each counts as positive where it favours this order. The model fades them out between 12 and 24 Å, and each sum is of the faded ones, though the chief couplings are given whole. In the model, parallel spins lie 49 meV per spin above this order, with the structure held.", "This order isn't quite stable in the model, but cooling it in UppASD finds nothing that is lower by a thousandth of its energy.", "In one direction its order has next to no stiffness, since its layers or chains are hardly coupled or since couplings cancel, and a lone layer or chain of such spins never quite orders. So the Monte Carlo's figure is only an estimate: the temperature at which the order spreads across the finite sample that was simulated, or across one of its layers. Whether and where the real crystal orders would depend on its anisotropy and on quantum fluctuations, which are left out. In a ferrimagnet the Curie–Weiss temperature describes only the susceptibility far above the transition, and says little about the transition itself.", "The magnons are from linear spin-wave theory without anisotropy, and some spins twist almost freely, at least in one direction, so no stiffness is given for the long waves. The higher magnons would be broadened by the electrons' spin flips.", "The response is on a k-mesh of 675 points, with a smearing of 0.1 eV.", "A metal's distant couplings converge slowly. In our test on 142 metals of up to 16 atoms, by the force theorem, a k-mesh 1.5 times as fine, with the couplings faded out by 36 Å, changed the mean-field temperature by a median 1%. It changed those stiffnesses and magnon speeds that we would give as values by a median 3%, and one in ten by over 14%, and it reversed the order's stability against small turns in 9 of the metals.", "The remaining notes are on the crystal's structure and ground state.", "The magnetic order is undecided, since the lowest states are too close to rank with confidence."]}, "run_times": {"this_property": ["r²SCAN single point (10 atoms, 120 k-points, spin-polarised, light settings): 12 s on 4 vCPUs (AMD EPYC).", "r²SCAN single point with exchange couplings (10 atoms, 675 k-points, spin-polarised): 5.2 min on 8 vCPUs (Intel Xeon).", "UppASD, classical Heisenberg Monte Carlo temperature scan with the model's ground state and spin waves (2 spins and 862 couplings per cell, supercells of some thousands of spins): 6.8 min on 2 vCPUs (AMD EPYC).", "Together these used 56 vCPU-minutes."]}}